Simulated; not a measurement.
{"property": "binding energies and charge levels of a defect pair", "host": "bixbyite In₂O₃", "formula": "In2O3", "space_group": "Ia-3", "defect": "Zr on a site of In next to a vacancy of In", "symbol": "Zr_In–v_In", "method": "The defects' values and the gaps are calculated by DFT, and not measured. The main ones are the hybrid HSE06's, with PBE0's and r²SCAN's beside them where those were obtained. The program is the DFT code (and for some runs version 0.2.0), a plane-wave PAW code, at 420 eV, with one mean-value k-point in each supercell. In every functional the cell is held at r²SCAN's lattice, and the host's sites and the distances between them are r²SCAN's. At each charge r²SCAN relaxed many starts in the small cell (sites, bonds made or broken, spins and random moves), and the best of those in the main cell. HSE06 then relaxed the best few at the charges that might be stable, with further starts where a carrier might settle on one atom. PBE0, whose gap is wider, relaxed HSE06's lowest states again. Charged cells have Kumagai and Oba's correction (Phys. Rev. B 89, 195205), by our own code, with the static permittivity. Band edges are the perfect crystal's in the same functional, a hybrid's from a coarse mesh plus r²SCAN's change to a fine one, and they aren't shifted to the measured gap. As a check of the size, r²SCAN's lowest structures were relaxed again in the large cell. There is no spin–orbit coupling, dispersion term or vibrational energy. Each run's spin is collinear and fixed. Open shells with no net spin were tried only on dangling bonds in a covalent crystal, or where some moments had turned over by themselves. Holes on separate anions were mostly tried only with parallel spins, so their net spin is undecided.", "known_error": "Against 60 measured levels of pairs, most of them in Si and none a deep one in an oxide, this method's HSE06 missed by 0.09 eV on average and by at most 0.42, so close levels or spins may be in the wrong order, and 14 of the 60 came out metastable or at or beyond a band's edge. Against 18 measured binding energies HSE06 missed by 0.21 eV on average and by at most 0.74, nearly always binding too strongly. Other functionals' values weren't checked against measurements. Levels in wide-gap oxides and nitrides are probably less sure, since they move with the share of exact exchange. The large cell moved about 95% of r²SCAN's levels and bindings by 0.09 eV or less, though it tends to move a layered host's further. Searching 61 defects again, with three times the random moves, found a lower state in HSE06 for 5 of them, by 0.2 to 0.5 eV, and at 7 of 183 stable charges.", "definitions": "The two parts are nearest neighbours of their kinds of site, and an interstitial lies beside its partner or on an atom beside it. A binding energy is the separate parts' energy less the pair's, so it's positive where they attract. At a fixed charge the parts share it in the cheapest way that their counted states allow, which may leave a hole (h⁺) or an electron (e⁻) to the crystal. At a given Fermi level each has its own stable charge, and electrons come and go at that level. A neutral defect is the lowest of its neutral state and its charged ones with their carriers given to the crystal, at the band's edge or self-trapped. Each charge has the lowest sites, shape and spin that were found for it, so a level may join states on unlike sites. Levels are thermodynamic. Stable charges, structures and unlabelled values are HSE06's. A level at or just beyond an edge is of a localised state, and may lie inside the real gap, above all where HSE06's is too narrow. Another functional's values are for the same charges, from its own valence band, and may lie outside its own gap. They're left out where no such state was obtained in it, or its lowest isn't counted. A state isn't counted if a carrier has over 30% of its weight spread on the far half of the atoms, so shallow, hydrogen-like levels are missing, and such a donor or acceptor shows as charged across the gap. Nor is one in which the host breaks down at an extreme charge, by joining its anions with more holes than the parts bring or by further atoms leaving their sites, though most that have a milder charge's shape do count, as do most pairs with v_O at +2. Such states weren't searched in full. A state's energy is its cell's less the perfect cell's, with its electrons exchanged at the valence band's top and no reservoir for its atoms. Its nearest atoms are in Å from its middle. An atom's moment is the spin in its share of the cell, which can be a neighbour's dangling bond's. A small v is a vacancy.", "notes_with_values_in_HSE06_unless_they_name_another_method": ["Some of these results are doubtful; see the notes after them."], "band_gap_eV": {"HSE06": 2.6, "PBE0": 3.3, "r2SCAN": 1.66}, "binding_energies": {"at_fixed_charge": [{"reaction": "Zr_In(+1) + v_In(+1) → Zr_In–v_In(+2)", "binding_eV": {"HSE06": 0.23, "PBE0": 0.23}}, {"reaction": "Zr_In(+1) + v_In(0) → Zr_In–v_In(+1)", "binding_eV": {"HSE06": 0.53, "PBE0": 0.53, "r2SCAN": 0.54, "r2SCAN_in_the_large_cell": 0.57}}, {"reaction": "Zr_In(+1) + v_In(-3) → Zr_In–v_In(-2)", "binding_eV": {"HSE06": 1.53, "PBE0": 1.54, "r2SCAN": 1.56, "r2SCAN_in_the_large_cell": 1.53}}], "by_fermi_level_in_HSE06": [{"fermi_level": "the host's own trapped hole's", "reaction": "Zr_In(+1) + v_In(+2) + e⁻ → Zr_In–v_In(+2)", "binding_eV": {"HSE06": -0.22}}, {"fermi_level": "mid-gap", "reaction": "Zr_In(+1) + v_In(0) → Zr_In–v_In(+1)", "binding_eV": {"HSE06": 0.53}}, {"fermi_level": "the conduction band's bottom", "reaction": "Zr_In(+1) + v_In(-3) → Zr_In–v_In(-2)", "binding_eV": {"HSE06": 1.53}}], "between_neutral_defects_in_HSE06": {"binding_eV": {"HSE06": 1.25}, "with_their_carriers_in_the_crystal": ["Zr_In(+1)"]}}, "stable_charges_in_HSE06": [2, 1, -2], "charge_transition_levels": [{"transition": "(+2/+1)", "above_valence_band_eV": {"HSE06": 0.53, "PBE0": 0.92}, "below_conduction_band_in_HSE06_eV": 2.07}, {"transition": "(+1/-2)", "above_valence_band_eV": {"HSE06": 1.75, "PBE0": 2.13, "r2SCAN": 0.97, "r2SCAN_in_the_large_cell": 0.98}, "below_conduction_band_in_HSE06_eV": 0.85}], "levels_of_metastable_charges_between": [{"transition": "(+1/0)", "above_valence_band_eV": {"HSE06": 1.88, "r2SCAN": 1.06}, "below_conduction_band_in_HSE06_eV": 0.73}, {"transition": "(0/-1)", "above_valence_band_eV": {"HSE06": 1.89, "r2SCAN": 1.01}, "below_conduction_band_in_HSE06_eV": 0.71}, {"transition": "(-1/-2)", "above_valence_band_eV": {"HSE06": 1.48, "r2SCAN": 0.83}, "below_conduction_band_in_HSE06_eV": 1.13}], "parts_alone": {"Zr_In": {"stable_charges_in_HSE06": [1], "charge_transition_levels": []}, "v_In": {"stable_charges_in_HSE06": [2, 1, 0, -3], "charge_transition_levels": [{"transition": "(+2/+1)", "above_valence_band_eV": {"HSE06": 0.56, "PBE0": 0.95, "r2SCAN": -0.13, "r2SCAN_in_the_large_cell": -0.11}, "below_conduction_band_in_HSE06_eV": 2.04}, {"transition": "(+1/0)", "above_valence_band_eV": {"HSE06": 0.83, "PBE0": 1.21, "r2SCAN": 0.29, "r2SCAN_in_the_large_cell": 0.33}, "below_conduction_band_in_HSE06_eV": 1.78}, {"transition": "(0/-3)", "above_valence_band_eV": {"HSE06": 2.08, "PBE0": 2.47, "r2SCAN": 1.3, "r2SCAN_in_the_large_cell": 1.3}, "below_conduction_band_in_HSE06_eV": 0.52}], "levels_of_metastable_charges_between": [{"transition": "(0/-1)", "above_valence_band_eV": {"HSE06": 2.13, "PBE0": 2.52, "r2SCAN": 1.32, "r2SCAN_in_the_large_cell": 1.31}, "below_conduction_band_in_HSE06_eV": 0.47}, {"transition": "(-1/-2)", "above_valence_band_eV": {"HSE06": 2.35, "PBE0": 2.73, "r2SCAN": 1.36, "r2SCAN_in_the_large_cell": 1.39}, "below_conduction_band_in_HSE06_eV": 0.25}, {"transition": "(-2/-3)", "above_valence_band_eV": {"HSE06": 1.77, "PBE0": 2.16, "r2SCAN": 1.23, "r2SCAN_in_the_large_cell": 1.21}, "below_conduction_band_in_HSE06_eV": 0.83}]}}, "states": [{"method": "HSE06", "charge": 2, "stable_for_fermi_levels_eV": [0.0, 0.53], "net_spin_μB": 2, "structure": "One Zr lies on a 6-fold site of In, with 6 O at 2.04 to 2.25 Å. A 6-fold site of In is empty, 3.25 Å from the Zr. Of the host's other atoms, these have drawn together: O–O from 2.96 to 1.30 Å. Of the host's other atoms, these have drawn apart: In–O from 2.23 to 3.16 Å and O–In from 2.23 to 3.16 Å. Its largest moments, in μB, are 0.92 on O, 0.49 on O and 0.47 on O.", "energy_eV": {"HSE06": 7016.267}, "of_which_Kumagai_Oba_correction_eV": 0.212, "nearest_atoms": ["Zr -1.06 1.22 0.18", "O 2.81 -0.79 -0.67", "O 2.82 -1.67 0.28", "O 0.10 0.29 1.57", "O -0.19 0.33 -1.43", "O -2.45 -0.21 0.85", "O 0.16 2.84 0.87", "O -2.07 2.41 -1.34", "O -2.51 2.47 1.37", "O -0.13 -2.74 1.08", "O 0.16 -2.64 -1.98"]}, {"method": "HSE06", "charge": 1, "stable_for_fermi_levels_eV": [0.53, 1.75], "net_spin_μB": 1, "structure": "One Zr lies on a 6-fold site of In, with 6 O at 2.01 to 2.27 Å. A 6-fold site of In is empty, 3.24 Å from the Zr. Of the host's other atoms, these have drawn together: O–O from 2.96 to 1.30 Å. Of the host's other atoms, these have drawn apart: In–O from 2.23 to 3.15 Å and O–In from 2.23 to 3.17 Å. Its largest moments, in μB, are 0.49 on O and 0.47 on O.", "energy_eV": {"HSE06": 7016.796}, "of_which_Kumagai_Oba_correction_eV": -0.022, "nearest_atoms": ["Zr -1.05 1.22 0.18", "O 2.83 -1.65 0.30", "O 2.83 -0.77 -0.66", "O -0.19 0.38 -1.43", "O 0.09 0.29 1.59", "O -2.45 -0.20 0.86", "O 0.16 2.85 0.87", "O -2.08 2.42 -1.33", "O -2.52 2.47 1.37", "O -0.16 -2.75 1.14", "O 0.14 -2.68 -1.92"], "next_state_found": {"method": "HSE06", "higher_by_eV": {"HSE06": 0.2}, "net_spin_μB": 1, "structure": "One Zr lies on a 6-fold site of In, with 6 O at 1.96 to 2.22 Å. A 6-fold site of In is empty, 3.87 Å from the Zr. Of the host's other atoms, these have drawn together: O–O from 2.96 to 1.30 Å. Of the host's other atoms, these have drawn apart: In–O from 2.23 to 3.15 Å and O–In from 2.23 to 3.16 Å. Its largest moments, in μB, are 0.48 on O and 0.48 on O."}}, {"method": "HSE06", "charge": 0, "stable_for_fermi_levels_eV": null, "net_spin_μB": 0, "structure": "One Zr lies on a 6-fold site of In, with 6 O at 2.00 to 2.27 Å. A 6-fold site of In is empty, 3.26 Å from the Zr. Of the host's other atoms, these have drawn together: O–O from 2.96 to 1.46 Å. Of the host's other atoms, these have drawn apart: In–O from 2.23 to 3.08 Å and O–In from 2.23 to 3.11 Å.", "energy_eV": {"HSE06": 7018.673}, "of_which_Kumagai_Oba_correction_eV": 0}, {"method": "HSE06", "charge": -1, "stable_for_fermi_levels_eV": null, "net_spin_μB": 1, "structure": "One Zr lies on a 6-fold site of In, with 6 O at 1.97 to 2.26 Å. A 6-fold site of In is empty, 3.29 Å from the Zr. Its largest moments, in μB, are 0.89 on O.", "energy_eV": {"HSE06": 7020.567}, "of_which_Kumagai_Oba_correction_eV": 0.302}, {"method": "HSE06", "charge": -2, "stable_for_fermi_levels_eV": [1.75, 2.6], "net_spin_μB": 0, "structure": "One Zr lies on a 6-fold site of In, with 6 O at 1.97 to 2.26 Å. A 6-fold site of In is empty, 3.29 Å from the Zr.", "energy_eV": {"HSE06": 7022.045}, "of_which_Kumagai_Oba_correction_eV": 0.858, "nearest_atoms": ["Zr 1.09 -0.02 -1.24", "O 0.58 1.42 0.02", "O 0.17 -1.59 -0.29", "O 2.71 -0.85 -0.23", "O 2.62 0.92 -2.42", "O 0.36 -1.27 -2.91", "O -0.11 1.40 -2.53", "O -2.54 1.17 -0.36", "O 0.39 -1.16 2.84", "O -2.69 -1.46 2.41", "O -2.25 1.62 2.72"], "next_state_found": {"method": "HSE06", "higher_by_eV": {"HSE06": 0.25}, "net_spin_μB": 0, "structure": "One Zr lies on a 6-fold site of In, with 6 O at 1.97 to 2.27 Å. A 6-fold site of In is empty, 3.28 Å from the Zr."}}], "search": {"charges_tried": [-4, -3, -2, -1, 0, 1, 2, 3, 4], "r2SCAN_relaxations_in_the_small_cell": 679, "r2SCAN_relaxations_in_the_main_cell": 51, "HSE06_relaxations": 40}, "host_crystal": {"lattice": "relaxed in r²SCAN", "primitive_cell_Å": ["5.0785 5.0785 5.0785", "5.0785 -5.0785 -5.0785", "-5.0785 5.0785 -5.0785"], "atoms_Å": ["In 0.0000 0.0000 0.0000", "In 0.0000 5.0785 0.0000", "In 0.0000 0.0000 -5.0785", "In 5.0785 0.0000 0.0000", "In -2.1945 5.0785 -2.5393", "In 7.2731 0.0000 -2.5393", "In 2.1945 0.0000 -2.5393", "In 2.8840 5.0785 -2.5393", "In 2.5393 2.8840 0.0000", "In 2.5393 2.1945 -5.0785", "In 7.6178 2.1945 0.0000", "In -2.5393 2.8840 -5.0785", "In 0.0000 2.5393 -7.2731", "In 5.0785 2.5393 2.1945", "In 5.0785 2.5393 -2.8840", "In 0.0000 2.5393 -2.1945", "O 0.9685 1.4232 -3.7361", "O 4.1100 3.6553 -1.3424", "O -0.9685 3.6553 -3.7361", "O 6.0471 1.4232 -1.3424", "O 0.9685 8.7339 -1.3424", "O 4.1100 -3.6553 -3.7361", "O -0.9685 6.5017 -1.3424", "O 6.0471 -1.4232 -3.7361", "O 1.3424 6.0471 -3.6553", "O 3.7361 -0.9685 -1.4232", "O 1.3424 4.1100 -1.4232", "O 3.7361 0.9685 -3.6553", "O 3.7361 6.0471 3.6553", "O 1.3424 -0.9685 -8.7339", "O 3.7361 4.1100 1.4232", "O 1.3424 0.9685 -6.5017", "O 1.4232 6.4210 0.9685", "O 3.6553 -1.3424 -6.0471", "O 3.6553 6.4210 -0.9685", "O 1.4232 -1.3424 -4.1100", "O 3.6553 3.7361 -4.1100", "O 1.4232 1.3424 -0.9685", "O 1.4232 3.7361 -6.0471", "O 3.6553 1.3424 0.9685"], "static_permittivity_in_r2SCAN_xx_yy_zz": [10.5, 10.5, 10.5], "supercells": {"small": {"atoms": 80, "nearest_image_Å": 10.2}, "main": {"atoms": 160, "nearest_image_Å": 14.4, "matrix": [[-1, 1, 0], [-1, -1, -2], [-1, -2, -1]], "k_point": [-0.02, 0.52, -0.25]}, "large": {"atoms": 320, "nearest_image_Å": 17.6}}}, "notes_on_the_results": {"notes_with_values_in_HSE06_unless_they_name_another_method": ["Zr_In–v_In(+2) is metastable: in r²SCAN the same atoms are 0.32 eV lower as another defect, which isn't counted and wasn't itself searched. There: One O lies 0.91 Å from a 6-fold site of In, with 2 O at 1.45 Å. One Zr lies on a 6-fold site of In, with 6 O at 1.98 to 2.24 Å. A 4-fold site of O is empty, 1.97 Å from the O and 5.15 Å from the Zr. Those two atoms are 3.99 Å apart.", "Zr_In–v_In(+2) has more bonds between the host's anions than at -2, so its further holes may be held by the rearranged host as much as by the defect.", "Zr_In–v_In(+1) has more bonds between the host's anions than at -2, so its further holes may be held by the rearranged host as much as by the defect.", "Zr_In–v_In(+2) has a state in which atoms of the host have joined or left their sites to take the further holes, which isn't counted. It would lie under the less positive charges for a Fermi level below 0.89 eV. The state that is given lies 0.36 eV above it.", "Zr_In–v_In(+3) has a state in which atoms of the host have joined or left their sites to take the further holes, which isn't counted. It would lie under the less positive charges for a Fermi level below 0.55 eV.", "v_In(+2) is metastable: in r²SCAN the same atoms are 0.21 eV lower as another defect, which isn't counted and wasn't itself searched. There: One O lies 0.93 Å from a 6-fold site of In, with 2 O at 1.32 to 1.39 Å. A 4-fold site of O is empty, 2.07 Å from the O. Of the host's other atoms, these have drawn apart: In–O from 2.21 to 2.97 Å. Its largest moments, in μB, are 0.36 on O, 0.30 on O and 0.17 on O.", "v_In(+2) has another spin within 0.1 eV, so its spin is undecided.", "v_In(+2) has more bonds between the host's anions than at -3, so its further holes may be held by the rearranged host as much as by the defect.", "v_In(+1) has more bonds between the host's anions than at -3, so its further holes may be held by the rearranged host as much as by the defect.", "v_In(+1) has a state in which atoms of the host have joined or left their sites to take the further holes, which isn't counted. It would lie under the less positive charges for a Fermi level below 1.14 eV. The state that is given lies 0.32 eV above it.", "v_In(+2) has a state in which atoms of the host have joined or left their sites to take the further holes, which isn't counted. It would lie under the less positive charges for a Fermi level below 0.83 eV. The state that is given lies 0.27 eV above it.", "In HSE06 the host traps a hole by itself, 0.11 eV from the band's edge, so a further one that a defect holds no more than 0.05 eV deeper isn't counted."]}, "run_times": ["search of many r²SCAN relaxations, four at a time, in the small cell, 14 runs (79 to 80 atoms): 534 to 3,662 s each on 16 vCPUs (AMD EPYC).", "r²SCAN relaxation, in the main cell, 52 runs: 64 to 800 s each on 8 vCPUs (AMD EPYC, Intel Xeon).", "HSE06 band edges, in the primitive cell (40 atoms): 15 s on 32 vCPUs (AMD EPYC).", "r²SCAN band edges, in the primitive cell, 2 runs (40 atoms): 7 to 12 s each on 32 vCPUs (AMD EPYC).", "HSE06 relaxation, in the main cell, 41 runs: 6 to 30 s each on one H100.", "r²SCAN relaxation, in the large cell: 54 s on 32 vCPUs (AMD EPYC).", "r²SCAN relaxation, in the large cell, 3 runs: 6 to 11 s each on one H100.", "PBE0 relaxation, in the main cell, 4 runs: 7 to 12 s each on one H100.", "PBE0 band edges, in the primitive cell (40 atoms): 12 s on 32 vCPUs (AMD EPYC)."]}